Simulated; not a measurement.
{"formula": "ZnO", "space_group": "P6_3mc", "property": "point defect", "of": {"defect": "Al on Zn's site"}, "method": {"name": "r²SCAN supercell at one k-point, searched from several starting structures in PBEsol, relaxed in VASP, given its energies by single points in our DFT code, corrected for its size, and set against HSE06's band edges, with VASP's changes of energy in a larger supercell of 140 atoms", "program": "VASP 6.6.1 for the supercells' structures, with our DFT code for their energies, our DFT code for the band edges and the permittivity, and pydefect 0.10.1 for the correction", "known_error": "Twenty donors' levels were 0.15 eV from measured ones on average, but the seven deeper than 0.1 eV were 0.4 off and the worst 1.4; formation energies were 0.5 eV off for Schottky and Frenkel pairs, nearly all in halides, and a like calculation of neutral oxygen vacancies was 0.8 eV off; those tests had no larger supercell. All those tests but the oxygen vacancies' had VASP's energies for the supercells, and not our DFT code's. The cells weren't relaxed again in our DFT code, which would usually change the energies only slightly."}, "notes": ["Charges from +1 to −1 were calculated, in a supercell of 72 atoms whose images lie 9.7 Å apart. There, at one mean-value k-point, away from Γ, VASP relaxed eight defect structures with PBEsol, and then, with r²SCAN, the best at each charge that the defect held. A relaxation stops, often at its first step in the second functional, once it is predicted to gain under 4 meV more in the first or 8 meV in the second, and that gain is counted. One that runs out of steps may have up to 50 meV left. The size correction (after Kumagai and Oba) uses a static permittivity of 8.8 to 9.7 by axis.", "The remaining notes are on the crystal's structure and ground state.", "The gap of an oxide of Zn, Cd, In or tetravalent Sn in r²SCAN is often half the real one."], "caution": "Some of these results are doubtful; see the notes after them.", "values": {"host_band_gap_eV": 2.53, "stable_charges": [1, 0], "further_charges_may_be_stable": true, "transition_levels": [{"charges": "+1/0", "above_valence_band_eV": 2.49, "below_conduction_band_eV": 0.03, "kind": "shallow donor"}], "formation_energy_with_fermi_level_at_valence_band_top_eV": {"+1": -2.27, "0": 0.22}, "formation_energy_with_fermi_level_in_mid_gap_eV": -1.01, "growth_for_these_energies": {"favours_the_defect": "most", "chemical_potentials_from_elements_at_0_K_eV": {"Al": -3.59, "Zn": 0.0}, "in_equilibrium_with": ["elemental Zn", "solid ZnAl₂O₄ from the Materials Project"]}}, "measured": ["Measured on ZnO (P63mc): defect level below the conduction band 53 meV (for Al, donor, dilute limit).", "Measured on ZnO (P63mc): defect level below the conduction band 52 meV (for Al, donor, Zn site).", "Measured on ZnO (wurtzite, P63mc): defect level below the conduction band 51.6 meV (for Al, 4.2 K, shallow donor, Zn site).", "Measured on ZnO (P63mc): defect level below the conduction band 53 meV, or 0.053 eV (for Al, donor, dilute limit).", "Measured on ZnO (P63mc): defect level below the conduction band 53 meV (for Al, donor, two-electron satellite photoluminescence)."], "structure": {"cell": {"a": 3.235, "c": 5.212}, "sites": [["Zn", "2b", "1/3", "2/3", 0], ["O", "2b", "1/3", "2/3", 0.3795]], "relaxed_in": "r²SCAN", "starting_structure": "a measured one from the Crystallography Open Database"}, "ground_state": {"method": "r²SCAN", "program": "our DFT code", "energy_above_hull_meV_per_atom": 0, "magnetic_order": "none"}, "notes_on_the_results": {"notes": ["Aligned by the mean electrostatic potential, HSE06's valence-band top lies 0.92 eV below r²SCAN's, and its conduction-band bottom 0.38 eV above r²SCAN's, whose gap is 1.23 eV with the supercell's settings. Unless it is said below, a deep level stays put while those edges move, so its depth changes by that edge's shift.", "The formation energies and levels are from single points in our DFT code with r²SCAN, at the same k-point, on the structures that VASP relaxed: the perfect cell's and the defect's at a charge of +1. The elements' energies are our DFT code's too, as the chemical potentials are. The structures, the spins, the orbitals that decide which states count, the band masses and the changes in the larger supercell are VASP's. So are r²SCAN's own gap and band edges above.", "With r²SCAN, VASP also relaxed the states that are stable or nearly so in a larger supercell, of 140 atoms whose images lie 12.4 Å apart, and corrected them likewise. That changed their energies by −0.04 eV at +1. The results include those changes, while the structures and any other state's energy are the first cell's. Counting from the valence-band top, the first cell alone gave (+1/0) shallow, about 0.034 eV from the conduction-band bottom by a hydrogen-like model.", "The level (+1/0) is shallow: no deeper state of its electron was found by a search that began in PBEsol, and a hydrogen-like model with a calculated band mass of 0.2 free-electron masses binds it by roughly 0.034 eV.", "At a charge of +1, it has 4 O at 1.80 Å, where Zn had 4 O at 1.97 Å.", "At a charge of −1 each of the search's usual starting structures that settled in PBEsol left the extra electrons in its conduction band, which lies too low, or just below it, in an orbital that reaches far from the defect. In the perfect supercell, the best of nine other k-points puts the lowest empty level 1.32 eV higher than the usual one does. So four distorted starting structures were relaxed again at that k-point, whose total energies can't be set against the usual one's. None gave a settled structure with those electrons localised below the usual k-point's conduction band. A DX centre isn't ruled out.", "O₂ is taken as no richer than at 1000 K and 1 bar, and all else is at 0 K. With the Fermi level less than 2.27 eV above the valence-band top its energy is below zero, so it would form until it had pushed the Fermi level back.", "Only the nearest neighbours are listed, so longer bonds may be left out. HSE06 often makes so wide a gap too narrow, by a few tenths of an eV or, in the widest, by over 2 eV, so levels may lie further from one edge or both than is given, and one just inside the true gap may be missed. The edges' error also passes into the formation energies of charged states, and of those with a shallow or localised carrier."]}, "run_times": {"this_property": ["Our DFT code, r²SCAN single point, 3 runs: from 4 s (4 atoms, 245 k-points) to 24 s (72 atoms, 1 k-point, charged cell) on 4 vCPUs (Intel Xeon), summing to 44 s.", "Our DFT code, HSE06 single point with band energies (4 atoms, 405 k-points, bands at 1 k-point): 16 s on 16 vCPUs (AMD EPYC).", "Our DFT code, r²SCAN single point with band energies (4 atoms, 486 k-points, bands at 4 k-points): 6 s on 4 vCPUs (Intel Xeon Platinum 8488C).", "Our DFT code, r²SCAN DFPT Γ-point phonons, permittivity and Born charges with their ground state (4 atoms, 600 k-points, 600-point k-mesh for the density and further k-points of its own for the field's response): 44 s on 4 vCPUs (Intel Xeon).", "pydefect, finite-size charge corrections, 8 runs: 2 to 4 s each on 4 vCPUs (Intel Xeon), summing to 19 s.", "Its runs, timed or not, include those on the perfect crystal, and any on an element, but not those behind its hull of competing phases."]}}